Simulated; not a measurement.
{"formula": "NdGaO3", "space_group": "Pnma", "property": "relaxed structure and ground state", "method": {"name": "rev-vdW-DF2", "program": "VASP 6.6.1", "in_general": "The crystal is relaxed with density functional theory in VASP, a plane-wave PAW code, using rev-vdW-DF2, a nonlocal van der Waals functional, with spin. DFT starts from a learned potential's guess (PET-MAD or PET-OMat) where that lies near the starting structure, and from the starting structure too where the guess goes far. A few collinear magnetic orders are tried wherever a moment survives, and the relaxation keeps the starting symmetry unless such an order lowers it. All this is at 0 K, for perfectly ordered crystals, without zero-point energy, spin–orbit coupling or a Hubbard U. VASP gives the energies, forces and stresses, and our own optimiser moves the atoms and the cell, with the stress corrected for the finite cutoff.", "caveats": ["Holding 4f in the core can leave false steps in formation energy against La and Lu, which keep it in the valence. We haven't measured them in rev-vdW-DF2. A frozen 4f shell overstates the lanthanides' contraction. In our r²SCAN tests against measured cells, insulators' volumes were typically 2% too large with Pr or Nd and 1 to 2% too small with Dy to Tm, against 0.5% too large with Y, La or Lu.", "Our PAW files hold the 4f electrons of Nd in the core, as those of a trivalent ion, so its 4f moments and levels are left out unless a method treats that shell by name."]}, "notes": ["Nd is calculated as trivalent, with its 4f electrons held in the core, so their moment and levels are left out.", "Holding 4f in the core can leave false steps in formation energy against La and Lu, which keep it in the valence. We haven't measured them in rev-vdW-DF2. A frozen 4f shell overstates the lanthanides' contraction. In our r²SCAN tests against measured cells, insulators' volumes were typically 2% too large with Pr or Nd and 1 to 2% too small with Dy to Tm, against 0.5% too large with Y, La or Lu."], "structure": {"cell": {"a": 5.571, "b": 7.755, "c": 5.444}, "sites": [["Nd", "4c", 0.0502, 0.25, 0.4877], ["Ga", "4a", 0, 0, 0], ["O", "4c", 0.4796, 0.25, 0.5848], ["O", "8d", 0.2078, 0.5453, 0.7083]], "relaxed_in": "rev-vdW-DF2", "starting_structure": "a measured one from the Crystallography Open Database", "before_relaxation": {"space_group": "Pnma", "cell": {"a": 5.495, "b": 7.687, "c": 5.418}, "sites": [["Nd", "4c", 0.0427, 0.25, 0.4909], ["Ga", "4a", 0, 0, 0], ["O", "4c", 0.4819, 0.25, 0.5803], ["O", "8d", 0.2092, 0.5426, 0.7098]]}}, "values": {"volume_Å3_per_atom": 11.76, "density_g_per_cm3": 7.4, "formation_energy_eV_per_atom": -2.808, "band_gap_eV": 3.63, "least_direct_gap_eV": 3.74, "magnetic_order_without_4f_moments": "none"}, "measured": ["Measured at an unlisted temperature: a = 5.495 Å, b = 7.687 Å and c = 5.418 Å (Vasylechko et al., Journal of Alloys and Compounds 297, 46, 2000; COD 1522094). The relaxed volume is 2.8% larger. In the measured cell, the relaxed fractional coordinates put every atom within 0.05 Å of its measured place."], "notes_on_the_results": {"notes": ["Relaxed NdGaO₃: space group Pnma, 20 atoms in the primitive cell, 11.76 Å³ per atom, 7.40 g/cm³", "Neighbours: Nd has 8 O at 2.36 to 2.73 Å [2 more O at 3.14 to 3.22 Å]. Ga has 6 O (4 at 2.00 and 2 at 2.02 Å) [GaO₆ octahedron]. O1 has 2 Ga at 2.00 Å (152° apart) and 2 Nd at 2.36 and 2.45 Å. O2 has 2 Ga at 2.00 and 2.02 Å (152° apart) and 3 Nd (1 at 2.39, 1 at 2.58 and 1 at 2.73 Å). The shortest Nd–Ga distance is 3.17 Å, Nd–Nd 3.80 Å and Ga–Ga 3.88 Å.", "Formation energy: −2.808 eV per atom, from double hcp Nd (space group P6_3/mmc), α-Ga (space group Cmce) and O₂ molecules.", "Magnetism: no moments survive from a start with parallel spins. Nd's 4f moment is left out, since its 4f electrons are held in the core.", "Band gap (rev-vdW-DF2): 3.63 eV, indirect, from the zone-boundary point k = (0.5, 0, 0.5) to Γ. The least direct gap is 3.74 eV, at Γ. Here k is in the reciprocal axes of the conventional cell."]}, "run_times": {"this_calculation": ["The learned potential PET-OMat, first guess at the structure, which DFT may not use (20 atoms): 8 s on 4 vCPUs (AMD EPYC).", "VASP, rev-vdW-DF2 single point, 2 runs (20 atoms): 70 s (24 k-points, spin-polarised, light settings) and 85 s (96 k-points) on 32 vCPUs (AMD EPYC).", "The learned potential PET-OMat, finite-difference Hessian to precondition DFT's relaxation (20 atoms): 10 s on 4 vCPUs (Intel Xeon).", "VASP, rev-vdW-DF2 relaxation (20 atoms, 24 k-points, 3 steps): 2.4 min on 32 vCPUs (AMD EPYC).", "VASP, rev-vdW-DF2 single point with band energies (20 atoms, 36 k-points, bands at 78 k-points): 1.9 min on 32 vCPUs (AMD EPYC).", "Together these used 3.7 vCPU-hours."]}}